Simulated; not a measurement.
{"film": "amorphous Ga₂O₃", "defect": "an added H₂ molecule", "series": "H₂ molecules in amorphous Ga₂O₃, from site to site", "method": "Plane-wave PAW DFT in our DFT code, at the one k-point (¼, ¼, ¼) and at the film's own fixed lattice. r²SCAN found the structures, with the middle of a smooth cutoff at 330 eV in the searches and then at 540 eV. HSE06, DD-PBE0 and HISS are single points at those structures, at 510 eV. DD-PBE0 has 1/ε∞ = 0.307 of exact exchange, by the film's calculated ε∞, and HISS is a double range-separated hybrid. An even number of electrons was relaxed without spin, and then tested for a lower magnetic state in r²SCAN, but in the hybrids only at saddles with a narrow gap. \"HSE06, relaxed\" is no single point, but has each structure converged again in HSE06. At each charge DFT relaxed starting structures about the site, and for a full shell that stayed there a learned potential proposed more. The lowest form at the site was taken, which needn't be the lowest in the cell. Where hops were searched, it then settled, step by step, into any lower minimum that it reaches with its electrons kept, either over less than 0.2 eV or, if that minimum is no hop away, by a way no higher than its lowest hop. Values are for the settled form unless they say otherwise. Only intact H₂ was searched, and a split pair may lie lower. Its turning is treated as a harmonic vibration, which is crude in a wide void. A formation energy has the Fermi level at the conduction edge, counts O from ½O₂ and H from ½H₂ at rest, and has Kumagai and Oba's correction for a charge's images. A level (q/q′) is the Fermi level at which those charges tie. Levels are counted from the same method's conduction edge in the perfect cell, with its atoms at rest, so a negative one is in the gap and a positive one in the band. That edge is at Γ, from a 2×2×2 mesh. Electrons that spread over more than a quarter of the atoms are the band's, and give no value. Atoms' shares and charges, lengths and harmonic wavenumbers are r²SCAN's. A free energy adds the ideal gas and three modes for each atom that comes or goes, and no other change in the film's vibrations or edges. To see whether the glass itself had relaxed, each full shell's form was undone, with any missing O put back in the best of up to 25 holes. A form one hop away wasn't, and may include such a gain. It's the end of one of the lowest few hops, and others may end lower. In, Ga and Zn count as bonded to O within 2.65, 2.35 and 2.5 Å, and to H within 2.45, 2.2 and 2.25. A bond to O is broken or made if it passes that by 0.15 Å on both sides. Coordinates are in Å from the O, the vacant site, the H or the middle of two H.", "film's_making": "The film is modelled by 8 cubic, periodic and stoichiometric cells of 180 atoms, with no surface and no hydrogen of their own. A learned potential cooled each from a melt, at 10 K/ps from 1,900 to 700 K, at no pressure. r²SCAN relaxed the cells to zero pressure, though a cube keeps a shear stress of about 1 GPa, and aged them: it put a vacancy (neutral, and +2) or a proton at each O, or a hydride beside each metal atom, relaxed, undid that and relaxed again, and kept any form that was over 0.04 eV lower with no O–O or metal–metal bond. A wider search can still find lower ones. A sputtered or ALD film isn't made so, and its structure may differ.", "known_errors": "At 34 sites r²SCAN's search was repeated with twice the effort and another seed. Of their 60 forms, 49 kept their energy within 0.05 eV. Seven came out lower, by up to 0.4 eV (about 30% of r²SCAN's gap), and four higher, by up to 0.75. Forms in five compositions were relaxed again in cells eight times as large, in r²SCAN at the lower cutoff and with no new search. Some bare vacancies then gave their electrons to the band, and fell by 0.4 to 1.5 eV (30% of r²SCAN's gap or more), so the small cell can hold forms that a film wouldn't. They were all three neutral ones whose filled level lay within 0.3 eV of the conduction edge, three of 13 from there to 0.7, and seven of nine at +1 within 0.6, but none of 13 deeper forms. With electrons kept at the defect, 39 levels moved by 0.05 eV (root mean square; 4% of that gap), and 81 formation energies by 0.06, but 20 others, in which more than five atoms move over 0.5 Å, by 0.18 (15%). At the same structures, 16 r²SCAN levels differed in VASP by 0.04 eV, and 40 formation energies by 0.07 (root mean squares; 3 and 5% of the gap). From each method's conduction edge, 29 levels lay on average 0.57 eV higher in r²SCAN than in the RPA with G₀W₀'s edge, and 0.40 higher in HSE06 (19 and 14% of G₀W₀'s gap). DD-PBE0's and HISS's differed from the RPA's by 2 and 5% of it (root mean squares), though their gaps are 17% wider.", "lab_check": "We found no measured energy of H₂ in such a film, so that is unchecked. In crystalline ZnO, r²SCAN's harmonic H–H stretch was 1.4% under the one that measured lines imply.", "cell": {"atoms": "Ga72 O108", "side_Å": 12.96, "film's_density_g/cm³": 5.26}, "site": "cell 8, site 104, an O that was chosen beside its cell's widest void", "cell's_gap_eV": {"r²SCAN": 2.52, "HSE06": 3.67, "DD-PBE0": 4.97, "HISS": 4.71, "HSE06, relaxed": 3.71}, "charges": [{"charge": "0", "starting_structures": "33, of which 4 went to another place or bonding", "hydrogen_is": "H₂", "hydrogen": [{"nearest_O_Å": 2.294, "other_H_Å": 0.748, "Bader_charge_e": 0.06}, {"nearest_O_Å": 2.355, "other_H_Å": 0.748, "Bader_charge_e": -0.06}], "from_the_chosen_site_Å": 2.51, "film's_change": {"furthest_move": "O by 0.62 Å", "move_over_0.5_Å": "1 O and 1 Ga", "bonds_made": "1 Ga–O"}, "atoms_within_3.5_Å_xyz": "H -0.06 -0.34 0.15; H 0.06 0.34 -0.15; Ga -1.34 1.09 1.88; O 1.47 0.99 -1.92; O 0.33 -2.03 1.65; O 0.39 0.66 2.59; O -1.86 -1.71 -1.02; O -2.18 -0.62 1.81; Ga -2.90 -0.25 -0.43; O -2.57 1.43 0.34; O 0.88 -1.81 -2.21; O -0.35 2.68 1.44; Ga -0.01 1.73 -2.72; Ga 1.05 -0.97 3.00; Ga -0.91 -1.97 -2.57", "H's_wavenumbers_cm⁻¹": [4300, 551, 488, 402, 380, 290], "formation_energy_eV": {"r²SCAN": 0.12, "HSE06": 0.27, "DD-PBE0": 0.27, "HISS": 0.29, "HSE06, relaxed": 0.27}, "to_add_for_a_free_energy_eV": {"for its H, against 0.05 bar of H₂": {"100 °C": 0.6}}}], "note_on_the_runs": "A run of rough relaxations has up to four, with the time of all and the steps of the longest.", "run_times": ["rough r²SCAN relaxations of a search, in our DFT code, 11 runs (180 to 182 atoms): 46 to 727 s each on 8 vCPUs (AMD EPYC).", "relaxations with a learned potential, and not DFT (182 atoms): 9 s on one shared H100.", "r²SCAN relaxation and single point, in our DFT code, 3 runs (180 to 182 atoms): 253 to 334 s each on 8 vCPUs (AMD EPYC).", "single points in HSE06, DD-PBE0, HISS, with the search for lower states, in our DFT code, 2 runs (180 to 182 atoms): 49 to 50 s each on one H200.", "HSE06 relaxation and single point, in our DFT code, 2 runs (180 to 182 atoms): 19 to 30 s each on one H200.", "r²SCAN force constants by finite differences, in our DFT code (182 atoms): 490 s on 8 vCPUs (AMD EPYC).", "the molecule H₂ in each method, in our DFT code (2 atoms): 47 s on one H200.", "single points in r²SCAN, HSE06, DD-PBE0, HISS, with the search for lower states, in our DFT code (180 atoms): 123 s on one H200.", "single points in HSE06, with the search for lower states, in our DFT code (180 atoms): 40 s on one H200."]}